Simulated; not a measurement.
{"formula": "Sr2Pt4Al3Ge", "space_group": "P-4m2", "property": "relaxed structure and formation energy", "method": {"name": "r²SCAN", "program": "our DFT code", "known_error": "On alloys and other crystals with few anions or none in our tests, it missed measured formation enthalpies by 0.05 eV per atom and volumes by 1.5% on average. Its competing phases and elements may have used any of our builds. Put on one zero, their energies agreed within 0.13 meV per atom in nine of ten, but about one magnetic run in fifty ended in another state."}, "notes": ["A learned potential took the relaxation's first steps, and DFT finished it. No distortion of lower symmetry was looked for, except any that an order of spins or orbitals brings, so the crystal may be unstable against one.", "The values with spin–orbit coupling rest on a further run, with no atom moved. All the others leave it out. In our tests on six compounds, our DFT code and VASP differed by 0.01 eV per atom on average in the coupling's effect on the formation energy.", "The hull is built from a list of measured and predicted phases of these elements, in the same method. Most of those were relaxed by a learned potential and then loosely by DFT, which in a few left the potential's cell as it was.", "In our tests the cohesive energies of 22 transition metals missed by 0.4 eV per atom on average, and a compound carries its elements' errors in proportion.", "The states at the Fermi level are averaged over about 0.1 eV.", "A label such as Pt1 counts that element's sites, in the structure's order.", "The formation energy is relative to fcc Sr (ferromagnetic in r²SCAN, unlike the real metal; the moments lower that metal by about 8 meV per Sr atom), fcc Pt, fcc Al and diamond Ge.", "Our list of phases has no other structure of this formula, so none was compared."], "structure": {"cell": {"a": 4.445, "c": 9.957}, "sites": [["Sr", "2g", 0, 0.5, 0.2476], ["Pt", "1a", 0, 0, 0], ["Pt", "1b", 0.5, 0.5, 0], ["Pt", "2g", 0, 0.5, 0.6263], ["Al", "1c", 0.5, 0.5, 0.5], ["Al", "2g", 0, 0.5, 0.8791], ["Ge", "1d", 0, 0, 0.5]], "relaxed_in": "r²SCAN", "before_relaxation": {"source": "a calculated one from the Alexandria database", "space_group": "P-4m2", "cell": {"a": 4.474, "c": 10.018}, "sites": [["Sr", "2g", 0, 0.5, 0.2479], ["Pt", "1a", 0, 0, 0], ["Pt", "1b", 0.5, 0.5, 0], ["Pt", "2g", 0, 0.5, 0.6264], ["Al", "1c", 0.5, 0.5, 0.5], ["Al", "2g", 0, 0.5, 0.8784], ["Ge", "1d", 0, 0, 0.5]]}}, "values": {"formation_energy_eV_per_atom": -1.006, "energy_above_hull_meV_per_atom": 51, "cohesive_energy_eV_per_atom": 5.1, "band_gap_eV": 0.0, "states_at_fermi_level_per_eV_per_atom": 0.45, "unenhanced_sommerfeld_coefficient_mJ_per_K2_per_mol_of_atoms": 1.06, "density_g_per_cm3": 9.36, "volume_Å3_per_atom": 19.67, "magnetic_order": "none", "formation_energy_with_spin_orbit_eV_per_atom": -0.981, "band_gap_with_spin_orbit_eV": 0.0, "states_at_fermi_level_with_spin_orbit_per_eV_per_atom": 0.48, "dimensions_of_bonding": 3, "is_polar": false, "nearest_neighbours_Å": {"Pt–Al": 2.52, "Pt–Ge": 2.55, "Sr–Pt": 3.32}, "neighbours": {"Sr": "8 Pt (4 at 3.32 and 4 at 3.38 Å), 6 Al (2 at 3.35 and 4 at 3.39 Å) and 2 Ge at 3.35 Å", "Pt1 and Pt2": "4 Al at 2.53 Å, 4 Pt at 3.14 Å and 4 Sr at 3.32 Å", "Pt3": "3 Al (1 at 2.52 and 2 at 2.55 Å), 2 Ge at 2.55 Å and 4 Sr at 3.38 Å", "Al1": "4 Pt at 2.55 Å, 4 Ge at 3.14 Å and 4 Sr at 3.35 Å", "Al2": "5 Pt (1 at 2.52 and 4 at 2.53 Å) and 4 Sr at 3.39 Å", "Ge": "4 Pt at 2.55 Å, 4 Al at 3.14 Å and 4 Sr at 3.35 Å"}, "shortest_distances_of_other_pairs_Å": {"Al–Al": 3.96}, "lowest_mixture_of_other_formulas": [{"formula": "SrPt2Al2", "space_group": "I4/mmm", "share_of_atoms": 0.333, "formation_energy_eV_per_atom": -1.071, "structure_is_from": "OQMD"}, {"formula": "SrPtGe", "space_group": "P2_13", "share_of_atoms": 0.3, "formation_energy_eV_per_atom": -0.996, "structure_is_from": "the Materials Project"}, {"formula": "SrPt3Al2", "space_group": "P6/mmm", "share_of_atoms": 0.2, "formation_energy_eV_per_atom": -1.106}, {"formula": "Pt2Al3", "space_group": "P-3m1", "share_of_atoms": 0.167, "formation_energy_eV_per_atom": -1.083, "structure_is_from": "the Materials Project"}], "energy_above_that_mixture_meV_per_atom": 51}, "notes_on_the_results": {"notes": ["No lower state came from starting with parallel or opposed spins."]}, "run_times": {"relaxation_and_ground_state": ["The learned potential PET-MAD, first guess at the structure, which DFT may not use (10 atoms): 19 s on 4 vCPUs (AMD EPYC).", "Our DFT code, r²SCAN single point, 9 runs (10 atoms): from 12 s (192 k-points, light settings) to 27 s (192 k-points, spin-polarised, light settings) on 4 vCPUs (AMD EPYC), summing to 3.0 min.", "Our DFT code, r²SCAN single point, 3 runs (20 atoms, spin-polarised, light settings): from 19 s (98 k-points) to 32 s (128 k-points) on 16 vCPUs (AMD EPYC), summing to 71 s.", "Our DFT code, r²SCAN relaxation (10 atoms, 196 k-points, 6 steps): 10 s on 16 vCPUs (AMD EPYC).", "Our DFT code, r²SCAN single point with band energies (10 atoms, 256 k-points, bands at 115 k-points): 14 s on 16 vCPUs (AMD EPYC).", "Our DFT code, r²SCAN single point with density of states (10 atoms, 147 k-points, 1,176-point k-mesh for the density of states): 11 s on 16 vCPUs (AMD EPYC).", "Our DFT code, r²SCAN+SOC single point with density of states (10 atoms, 147 k-points, 1,176-point k-mesh for the density of states): 28 s on 16 vCPUs (AMD EPYC).", "Together these used 49 vCPU-minutes."]}}